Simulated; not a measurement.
{"material": "amorphous SiO₂/largely crystalline HfO₂ with an oxide layer of 50% Rb and 50% Ta", "family": "dipole layers between amorphous silica and largely crystalline hafnia", "design": {"dopant": "Rb", "codopant": "Ta", "share": 50}, "added_cations_1e14_per_cm2": {"Rb": 3.63, "Ta": 3.63}, "method": "Learned potentials made this structure. NEP89 quenched the two films, and PET-MAD relaxed them, and then, with every mass set to 25 u, melted the middle of the stack at 5000 K, held it at 3200 K for 4.5 ps, cooled it to 1400 K in 9 ps and then to 100 K, and relaxed it. r²SCAN at 500 eV (PAW, Γ point, dipole correction) then relaxed it for up to 12 steps, towards 0.12 eV/Å. Atoms tagged 0 stayed where the potentials put them, and those tagged 2 moved as one body. The undoped stacks' and crystalline oxides' values were calculated beforehand in the DFT code, with the same PAW files. A threshold shift is the vacuum step of a blank, which is the same stack with a layer of HfO₂, less this stack's.", "check_against_measurements": "This method missed its check: for six elements, differences between mean shifts were 0.32 V off, where 0.25 was allowed and predicting no change gives 0.44. That supports a large change's direction, and not its size. The other quantities are unchecked. No measured shift was compared for Rb.", "limits": "There is no silicon channel, gate metal or fixed charge, and the layer was put at the interface by hand. The potentials have no explicit long-range electrostatics. PET-MAD's energies favour large dipoles more than r²SCAN's do, so it probably exaggerates differences between layers. The slab's free faces can set its gap. The melt's height is fixed by an assumed volume for each oxide, which the added thickness mostly repeats.", "note": "This is one small glass. Its step scatters from glass to glass by 0.6 to 1.2 V, depending on the layer, so only the mean of many is a prediction. A state's shares are as the DFT code divides it among the atoms, and another division would give other shares.", "zero_of_the_shifts": "The blank only adds HfO₂ to HfO₂, which should shift nothing, yet its vacuum step lies 0.26 ± 0.05 V from that of the stack with no layer, for an unknown cause. So the zero of these shifts is unsure by about that much, and those from the blank were mostly more negative than the measured ones.", "threshold_shift_of_all_cells_V": {"mean": -1.18, "standard_error": 0.084, "cells": 128, "mean_from_the_stack_with_no_layer": -0.916}, "r2SCAN": {"vacuum_step_hafnia_less_silica_eV": -0.436, "slab_gap_eV": 3.955, "highest_filled_state_shares": {"O": 0.93, "Si": 0.0, "Hf": 0.06, "Ta": 0.0, "Rb": 0.0}, "lowest_empty_state_shares": {"O": 0.4, "Si": 0.02, "Hf": 0.13, "Ta": 0.43, "Rb": 0.02}, "threshold_shift_V": -1.089, "largest_force_left_eV_per_angstrom": 0.114, "dopants": {"Rb": {"effective_coordination_number": 5.49, "oxygen_bond_angstrom": 2.932, "share_of_its_oxygens_on_Si": 0.48, "share_of_its_oxygens_on_Hf": 0.52}, "Ta": {"effective_coordination_number": 5.11, "oxygen_bond_angstrom": 1.955, "share_of_its_oxygens_on_Si": 0.11, "share_of_its_oxygens_on_Hf": 0.74}}, "Si_O_Si_bridges": 46, "oxygens_on_one_Si": 5, "O_O_bonds": 0}, "structure_from_the_learned_potentials": {"cell_angstrom": [10.5, 10.5, 30.0], "elements": "O Si Si O O O Si O O O O Si O Si Si O Si Si O O O Si Si O O O O O O O O O Si O O O Si Si O O O Si O O O O Si O Si O Si O O O O Si O O Si Si O O Si Si O O Si O Si O O O Hf O O Hf O O Hf O O O Hf Hf Hf O O Hf O O Hf O O Hf O O O Hf O O O O O O Hf Hf O O O O O O O O O O O Hf Hf O O O O O O Hf Hf O O Hf O O Hf Hf Hf O O O O Hf O Hf Hf Hf Ta O Rb O Rb Rb Ta O O O O O O Ta Ta O O Rb O O", "tags": "11011110011110101111101110110111100101000000001100000110011111001001000012212211222112212211122211111112211121121222122111212212221122222111122111111111111111111111", "positions_angstrom": [[3.509, 2.98, 11.612], [1.696, 8.096, 9.662], [0.545, 3.571, 9.036], [1.074, 3.74, 12.365], [10.469, 4.688, 10.033], [1.478, 2.608, 9.898], [4.746, 1.915, 11.535], [4.433, 6.752, 5.45], [5.133, 9.379, 5.946], [4.121, 0.585, 12.212], [4.848, 5.498, 9.687], [10.058, 6.097, 10.736], [10.398, 10.265, 13.48], [8.955, 9.348, 7.086], [3.687, 9.616, 11.579], [5.259, 4.156, 5.506], [3.38, 9.58, 14.552], [0.645, 0.318, 14.867], [2.234, 0.242, 14.566], [5.211, 1.439, 10.082], [10.012, 5.67, 12.292], [8.358, 6.497, 8.34], [10.452, 0.757, 12.192], [6.191, 2.467, 12.091], [9.595, 5.845, 18.876], [4.256, 7.725, 7.887], [8.716, 6.532, 9.917], [4.743, 10.199, 15.149], [6.817, 6.023, 8.263], [4.817, 0.308, 18.707], [0.455, 7.455, 10.498], [3.542, 8.852, 13.018], [5.737, 10.458, 9.647], [9.848, 2.943, 8.062], [9.446, 10.3, 8.3], [4.93, 9.344, 10.533], [4.066, 5.213, 5.884], [1.891, 2.657, 11.492], [5.896, 3.523, 7.916], [5.955, 1.586, 5.99], [10.474, 4.151, 5.773], [6.244, 3.152, 6.37], [1.408, 8.662, 8.123], [2.59, 8.597, 5.882], [10.284, 9.016, 6.161], [8.441, 7.936, 7.66], [7.495, 2.977, 11.134], [9.706, 2.113, 12.594], [6.064, 0.06, 6.604], [7.864, 3.404, 6.183], [1.165, 8.214, 6.59], [2.559, 4.74, 5.436], [1.379, 4.453, 7.939], [8.23, 1.862, 10.172], [1.517, 1.14, 11.926], [1.242, 4.994, 6.387], [0.971, 6.608, 6.419], [2.615, 6.749, 9.571], [9.89, 3.907, 12.725], [8.732, 0.333, 9.732], [7.3, 10.052, 9.84], [6.915, 4.096, 10.167], [9.262, 3.897, 6.848], [3.867, 6.323, 8.676], [2.4, 9.225, 10.629], [5.434, 0.229, 8.104], [4.122, 8.143, 6.289], [9.799, 10.484, 10.908], [6.134, 4.733, 8.977], [9.126, 5.378, 7.49], [7.634, 10.082, 6.447], [3.843, 5.244, 7.483], [5.675, 10.055, 16.977], [5.697, 7.559, 22.747], [5.696, 10.282, 22.554], [0.415, 2.084, 19.536], [9.197, 7.558, 22.746], [7.449, 5.073, 24.509], [2.332, 4.365, 17.265], [8.95, 3.18, 19.456], [9.199, 10.282, 22.554], [0.446, 2.632, 24.559], [9.197, 3.78, 24.136], [7.527, 1.74, 18.824], [8.995, 10.008, 17.205], [3.946, 5.073, 24.509], [9.195, 2.308, 22.746], [2.947, 7.487, 17.198], [3.946, 7.881, 24.561], [7.446, 2.631, 24.564], [8.927, 9.766, 20.487], [9.332, 8.532, 18.617], [7.499, 5.419, 20.708], [9.198, 9.029, 24.137], [0.447, 7.881, 24.56], [0.448, 10.324, 24.511], [0.509, 0.916, 21.039], [2.294, 4.834, 20.503], [3.921, 3.583, 20.605], [5.511, 4.233, 15.315], [3.984, 6.051, 20.883], [2.998, 5.76, 16.101], [0.767, 7.239, 17.214], [0.446, 5.074, 24.509], [2.198, 3.779, 24.135], [5.625, 9.884, 20.467], [0.336, 8.868, 20.562], [5.973, 2.907, 19.354], [7.447, 10.322, 24.511], [2.052, 3.279, 19.058], [0.435, 3.72, 20.832], [9.199, 5.033, 22.551], [8.79, 1.547, 16.84], [2.198, 10.282, 22.554], [5.698, 5.033, 22.553], [5.698, 2.308, 22.748], [4.004, 8.87, 20.689], [5.698, 3.78, 24.136], [7.446, 6.444, 23.035], [9.505, 0.642, 18.982], [3.902, 3.084, 17.336], [0.378, 3.829, 17.065], [2.198, 2.307, 22.746], [9.642, 4.098, 14.359], [3.947, 2.632, 24.562], [3.947, 1.193, 23.037], [5.523, 4.826, 20.29], [7.448, 7.881, 24.563], [2.196, 5.033, 22.552], [2.197, 9.029, 24.136], [0.496, 6.223, 20.82], [2.075, 0.828, 19.028], [0.446, 6.443, 23.035], [5.698, 9.029, 24.137], [0.446, 1.193, 23.036], [2.196, 7.559, 22.744], [3.947, 10.323, 24.512], [3.952, 0.922, 20.968], [7.88, 3.943, 16.723], [2.255, 9.84, 20.445], [2.33, 5.794, 18.68], [7.446, 1.193, 23.037], [3.946, 6.444, 23.035], [3.818, 2.017, 19.25], [9.333, 4.837, 20.407], [4.78, 8.327, 17.387], [4.194, 5.532, 13.317], [8.355, 3.914, 12.089], [7.218, 1.01, 14.197], [0.305, 7.279, 14.459], [0.381, 7.445, 19.035], [7.455, 0.927, 20.802], [6.247, 1.76, 16.986], [2.117, 8.417, 18.905], [5.54, 5.163, 18.264], [0.076, 9.837, 16.006], [7.225, 10.212, 18.521], [9.508, 3.165, 16.029], [5.834, 3.686, 16.961], [7.285, 8.715, 20.735], [0.23, 1.837, 15.184], [7.42, 6.809, 17.306], [2.76, 8.397, 15.44], [7.456, 9.457, 16.104]]}, "structure_after_r2SCAN": {"cell_angstrom": [10.5, 10.5, 30.0], "elements": "O Si Si O O O Si O O O O Si O Si Si O Si Si O O O Si Si O O O O O O O O O Si O O O Si Si O O O Si O O O O Si O Si O Si O O O O Si O O Si Si O O Si Si O O Si O Si O O O Hf O O Hf O O Hf O O O Hf Hf Hf O O Hf O O Hf O O Hf O O O Hf O O O O O O Hf Hf O O O O O O O O O O O Hf Hf O O O O O O Hf Hf O O Hf O O Hf Hf Hf O O O O Hf O Hf Hf Hf Ta O Rb O Rb Rb Ta O O O O O O Ta Ta O O Rb O O", "tags": "11011110011110101111101110110111100101000000001100000110011111001001000012212211222112212211122211111112211121121222122111212212221122222111122111111111111111111111", "positions_angstrom": [[3.551, 2.834, 11.615], [1.677, 8.04, 9.665], [0.545, 3.571, 9.036], [1.089, 3.607, 12.302], [10.449, 4.651, 10.034], [1.517, 2.595, 9.841], [4.774, 1.762, 11.567], [4.433, 6.752, 5.45], [5.133, 9.379, 5.946], [4.2, 0.382, 12.192], [4.856, 5.506, 9.682], [10.035, 6.032, 10.778], [10.714, 9.938, 13.296], [8.955, 9.348, 7.086], [3.811, 9.412, 11.529], [5.259, 4.156, 5.506], [3.814, 9.009, 14.452], [1.065, -0.183, 14.668], [2.652, -0.349, 14.433], [5.246, 1.343, 10.103], [9.98, 5.522, 12.31], [8.358, 6.497, 8.34], [10.578, 0.573, 12.142], [6.209, 2.357, 12.104], [10.218, 5.106, 18.776], [4.256, 7.725, 7.887], [8.716, 6.5, 9.922], [5.186, 9.612, 15.044], [6.817, 6.023, 8.263], [5.408, -0.501, 18.554], [0.455, 7.383, 10.522], [3.922, 8.481, 12.851], [5.772, 10.386, 9.619], [9.848, 2.943, 8.062], [9.446, 10.3, 8.3], [4.982, 9.21, 10.407], [4.066, 5.213, 5.884], [1.938, 2.56, 11.427], [5.896, 3.523, 7.916], [5.955, 1.586, 5.99], [10.474, 4.151, 5.773], [6.244, 3.152, 6.37], [1.408, 8.662, 8.123], [2.59, 8.597, 5.882], [10.284, 9.016, 6.161], [8.441, 7.936, 7.66], [7.481, 2.9, 11.13], [9.783, 1.878, 12.613], [6.064, 0.06, 6.604], [7.864, 3.404, 6.183], [1.165, 8.214, 6.59], [2.559, 4.74, 5.436], [1.379, 4.453, 7.939], [8.243, 1.809, 10.16], [1.605, 1.028, 11.807], [1.242, 4.994, 6.387], [0.971, 6.608, 6.419], [2.573, 6.688, 9.516], [9.946, 3.688, 12.746], [8.752, 0.289, 9.735], [7.331, 9.994, 9.831], [6.902, 4.06, 10.188], [9.262, 3.897, 6.848], [3.867, 6.323, 8.676], [2.449, 9.101, 10.657], [5.434, 0.229, 8.104], [4.122, 8.143, 6.289], [9.832, 10.378, 10.865], [6.134, 4.733, 8.977], [9.126, 5.378, 7.49], [7.634, 10.082, 6.447], [3.843, 5.244, 7.483], [6.25, 9.328, 16.796], [6.35, 6.667, 22.625], [6.349, 9.391, 22.431], [1.031, 1.267, 19.453], [9.85, 6.667, 22.623], [8.102, 4.181, 24.386], [2.904, 3.612, 17.138], [9.601, 2.401, 19.339], [9.852, 9.39, 22.432], [1.099, 1.74, 24.436], [9.85, 2.888, 24.013], [8.158, 1.004, 18.681], [9.549, 9.308, 17.03], [4.599, 4.182, 24.386], [9.848, 1.416, 22.623], [3.558, 6.746, 17.022], [4.599, 6.99, 24.438], [8.099, 1.739, 24.441], [9.602, 8.986, 20.339], [9.994, 7.811, 18.407], [8.145, 4.598, 20.602], [9.851, 8.137, 24.015], [1.1, 6.989, 24.438], [1.1, 9.432, 24.388], [1.097, 0.037, 20.908], [2.909, 4.017, 20.369], [4.511, 2.734, 20.469], [6.154, 3.436, 15.199], [4.605, 5.192, 20.766], [3.65, 5.004, 15.994], [1.398, 6.528, 17.035], [1.099, 4.182, 24.386], [2.85, 2.887, 24.013], [6.286, 9.086, 20.318], [0.986, 8.015, 20.402], [6.595, 2.109, 19.256], [8.1, 9.43, 24.388], [2.623, 2.48, 18.887], [1.068, 2.878, 20.742], [9.851, 4.141, 22.429], [9.387, 0.879, 16.717], [2.85, 9.39, 22.431], [6.35, 4.141, 22.43], [6.35, 1.416, 22.626], [4.693, 8.029, 20.531], [6.35, 2.888, 24.013], [8.099, 5.552, 22.912], [10.117, -0.122, 18.826], [4.478, 2.314, 17.224], [0.919, 3.25, 16.92], [2.85, 1.416, 22.623], [9.88, 3.744, 14.398], [4.6, 1.74, 24.439], [4.599, 0.301, 22.914], [6.142, 3.969, 20.209], [8.1, 6.989, 24.44], [2.849, 4.141, 22.43], [2.85, 8.137, 24.014], [1.144, 5.375, 20.708], [2.692, 0.011, 18.934], [1.099, 5.551, 22.912], [6.351, 8.138, 24.015], [1.098, 0.301, 22.913], [2.849, 6.668, 22.622], [4.6, 9.431, 24.389], [4.59, 0.071, 20.83], [8.408, 3.235, 16.817], [2.942, 8.989, 20.319], [2.894, 5.022, 18.547], [8.099, 0.302, 22.914], [4.599, 5.552, 22.912], [4.404, 1.194, 19.112], [9.987, 4.045, 20.298], [5.398, 7.568, 17.142], [5.049, 5.221, 13.481], [8.404, 3.713, 12.134], [7.429, 0.592, 14.036], [0.801, 6.705, 14.38], [1.008, 6.667, 18.864], [8.116, 0.11, 20.666], [6.827, 1.024, 16.863], [2.784, 7.615, 18.766], [6.077, 4.386, 18.199], [0.571, 9.255, 15.763], [7.814, 9.494, 18.332], [10.009, 2.582, 15.957], [6.389, 2.937, 16.881], [7.958, 7.925, 20.517], [0.733, 1.359, 14.989], [7.951, 6.125, 17.438], [3.312, 7.726, 15.274], [8.015, 8.774, 15.905]]}, "run_times": ["melt and quench of 2 cells with the learned potential PET-MAD, 64 runs (164 atoms): 2,657 to 6,683 s each on 4 vCPUs (AMD EPYC, Intel Xeon).", "r²SCAN relaxation, 128 runs (164 atoms): 102 to 1,099 s each on 16 vCPUs (AMD EPYC, Intel Xeon).", "HSE06 single point, 4 runs (164 atoms): 450 to 1,037 s each on 16 vCPUs (AMD EPYC, Intel Xeon)."]}